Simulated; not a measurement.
{"formula": "RbCrP2Se5S2", "space_group": "C2", "property": "effective masses", "method": {"name": "r²SCAN+rVV10 without spin–orbit coupling or phonons, as the bare bands' conductivity masses, averaged over each edge's carriers at 300 K", "program": "The DFT code and BoltzTraP2 26.3.1"}, "notes": ["A carrier's mass is the harmonic mean over directions.", "The distance to the next band is the least at one k-point, among the states within 0.1 eV of the edge.", "The moments are held in their order, which a real crystal may have lost at 300 K. Another order, even of nearly the same energy, can halve or double a heavy mass.", "Values are capped at 50 mₑ. A heavier mass is only rough, and the interpolation's noise can make it far too light.", "The remaining notes are on the crystal's structure and ground state.", "Without a U, the gap in r²SCAN+rVV10 of a compound with moments on an open d shell can be several times too narrow.", "r²SCAN+rVV10 can choose the wrong magnetic order, or give one to a crystal that really has none."], "caution": "Some of these results are doubtful; see the notes after them.", "values": {"electron_mass_mₑ": 3.9, "electron_masses_by_direction_mₑ": {"along b": 2.0, "at 10° from [10−1]": 5.3, "at 8° from [101]": 11}, "electron_density_of_states_mass_mₑ": 8.8, "effective_density_of_conduction_states_at_300_K_per_cm3": 6.6e+20, "distance_to_the_next_conduction_band_of_its_spin_eV": 0.01, "hole_mass_mₑ": 1.7, "hole_masses_by_direction_mₑ": {"at 2° from [101]": 0.62, "at 19° from [10−1]": 11, "along b": "over 50"}, "hole_density_of_states_mass_mₑ": 4.3, "effective_density_of_valence_states_at_300_K_per_cm3": 2.2e+20, "distance_to_the_next_valence_band_of_its_spin_eV": 0.11}, "structure": {"cell": {"a": 9.025, "b": 9.764, "c": 6.689, "beta": 99.22}, "sites": [["Rb", "2a", 0, 0, 0], ["Cr", "2b", 0, 0.5901, 0.5], ["P", "4c", 0.2024, 0.2504, 0.5785], ["Se", "2b", 0, 0.1069, 0.5], ["Se", "4c", 0.1491, 0.6204, 0.2112], ["Se", "4c", 0.1818, 0.7667, 0.6836], ["S", "4c", 0.1488, 0.4227, 0.7172]], "relaxed_in": "r²SCAN+rVV10", "starting_structure": "a calculated one from the Open Quantum Materials Database"}, "ground_state": {"method": "r²SCAN+rVV10", "program": "dft", "energy_above_hull_meV_per_atom": 1, "magnetic_order": "antiferromagnetic"}, "notes_on_the_results": {"notes": ["Holes: 0.62 mₑ at 2° from [101], 11.3 at 19° from [10−1] and 69 along b, with a harmonic mean of 1.75. Their density-of-states mass, with all bands and valleys, is 4.31 mₑ. At the edge's own wavevector, the next band of its spin lies 0.14 eV lower. Among the states within 0.1 eV of the edge, that vertical distance falls to about 0.11 eV.", "The magnetic cell is twice as large as the crystal's primitive cell. That folds the bands, so the next band can be the same one, brought from another wavevector."], "on_the_method": {"known_error": "We have no test on magnets or on bands as narrow as its electrons', whose masses depend strongly on the functional, and whose real carriers often hop as small polarons."}}, "run_times": {"this_property": ["r²SCAN+rVV10 single point with band energies, 6 runs (22 atoms, 72 k-points, spin-polarised): from 19 s (bands at 2 k-points) to 9.8 min (bands at 320 k-points) on 16 vCPUs, summing to 19 min.", "BoltzTraP2, band interpolation and Boltzmann transport (22 atoms, 20 bands, 481 irreducible k-points): 6 s on 4 vCPUs (AMD EPYC).", "Together these used 5.1 vCPU-hours."]}}